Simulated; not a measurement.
{"formula": "Mn3O2(BO3)", "space_group": "Pbam", "property": "infrared spectrum", "method": {"name": "r²SCAN+U (U = 1.7 eV on Mn), from the harmonic vibrations at Γ and the Born charges, with those charges from Berry phases, and with the electronic permittivity in HSE06", "program": "dft", "known_error": "In our tests of r²SCAN on 200 measured infrared and Raman lines of 41 crystals, half of the frequencies were within 1.6% and nine in ten within 7%, soft ones worst, but no intensity was compared with a measurement; none of those tests was on a magnet."}, "notes": ["In our tests HSE06's electronic permittivity was 5% below the measured one in MnO, and 7 to 25% below PBEsol+U's in four oxides.", "By symmetry, the optical modes are 16Ag + 16B1g + 8B2g + 8B3g, seen in Raman spectra alone; 9B1u + 19B2u + 19B3u, seen in infrared spectra alone; and 10Au, seen in neither.", "Only a few kinds of bond are examined in naming a mode's motion, so it may also stretch others.", "The magnetic order has less symmetry than the atoms, and the modes are averaged over its domains, so any splitting that it causes is left out.", "The lines are at their harmonic, transverse frequencies. Stability away from Γ wasn't calculated. Intensities are areas, averaged over directions and for a mole of the formula as it's written. A relative one has the largest as 100, and is null where symmetry forbids the line. Brackets give the direction of the field that is absorbed. Only the main shares of the kinetic energy are given.", "The remaining notes are on the crystal's structure and ground state.", "In our tests on oxides of divalent Mn or Ni, the gap in r²SCAN with a U was mostly too narrow, by up to 1.8 eV.", "r²SCAN+U can choose the wrong magnetic order, or give one to a crystal that really has none."], "caution": "Some of these results are doubtful; see the notes after them.", "values": {"infrared_active_lines": 47, "strongest_line_cm-1": 1201, "its_intensity_km_per_mol": 1471, "total_intensity_km_per_mol": 7096, "highest_polar_longitudinal_frequency_cm-1": 1312, "lines": [{"frequency_cm-1": 51, "symmetry": "Au", "relative_intensity": null, "raman_active": false, "kinetic_energy": "Mn 72%, O 28%"}, {"frequency_cm-1": 72, "symmetry": "B2g", "relative_intensity": null, "raman_active": true, "kinetic_energy": "Mn 69%, O 29%"}, {"frequency_cm-1": 88, "symmetry": "Au", "relative_intensity": null, "raman_active": false, "kinetic_energy": "Mn 72%, O 27%"}, {"frequency_cm-1": 95, "symmetry": "B3g", "relative_intensity": null, "raman_active": true, "kinetic_energy": "Mn 77%, O 23%"}, {"frequency_cm-1": 97, "symmetry": "B1u (∥ c)", "relative_intensity": 0, "raman_active": false, "kinetic_energy": "Mn 77%, O 23%"}, {"frequency_cm-1": 104, "symmetry": "B2u (∥ b)", "relative_intensity": 0, "raman_active": false, "kinetic_energy": "Mn 77%, O 22%"}, {"frequency_cm-1": 109, "symmetry": "B2u (∥ b)", "relative_intensity": 0, "raman_active": false, "kinetic_energy": "Mn 86%"}, {"frequency_cm-1": 112, "symmetry": "Ag", "relative_intensity": null, "raman_active": true, "kinetic_energy": "Mn 72%, O 24%"}, {"frequency_cm-1": 118, "symmetry": "B3g", "relative_intensity": null, "raman_active": true, "kinetic_energy": "Mn 73%, O 26%"}, {"frequency_cm-1": 119, "symmetry": "B3u (∥ a)", "relative_intensity": 0, "raman_active": false, "kinetic_energy": "Mn 88%"}, {"frequency_cm-1": 124, "symmetry": "B1u (∥ c)", "relative_intensity": 0, "raman_active": false, "kinetic_energy": "Mn 91%"}, {"frequency_cm-1": 126, "symmetry": "B2g", "relative_intensity": null, "raman_active": true, "kinetic_energy": "Mn 77%, O 22%"}, {"frequency_cm-1": 126, "symmetry": "Au", "relative_intensity": null, "raman_active": false, "kinetic_energy": "Mn 91%"}, {"frequency_cm-1": 135, "symmetry": "B3u (∥ a)", "relative_intensity": 0, "raman_active": false, "kinetic_energy": "Mn 86%"}, {"frequency_cm-1": 137, "symmetry": "Au", "relative_intensity": null, "raman_active": false, "kinetic_energy": "Mn 80%, O 19%"}, {"frequency_cm-1": 138, "symmetry": "B1u (∥ c)", "relative_intensity": 0, "raman_active": false, "kinetic_energy": "Mn 80%, O 20%"}, {"frequency_cm-1": 139, "symmetry": "Ag", "relative_intensity": null, "raman_active": true, "kinetic_energy": "Mn 66%, O 30%"}, {"frequency_cm-1": 145, "symmetry": "B1g", "relative_intensity": null, "raman_active": true, "kinetic_energy": "Mn 91%"}, {"frequency_cm-1": 148, "symmetry": "B2u (∥ b)", "relative_intensity": 0, "raman_active": false, "kinetic_energy": "Mn 80%, O 17%"}, {"frequency_cm-1": 159, "symmetry": "Ag", "relative_intensity": null, "raman_active": true, "kinetic_energy": "Mn 77%, O 20%"}, {"frequency_cm-1": 166, "symmetry": "B3u (∥ a)", "relative_intensity": 0, "raman_active": false, "kinetic_energy": "Mn 88%"}, {"frequency_cm-1": 180, "symmetry": "B1g", "relative_intensity": null, "raman_active": true, "kinetic_energy": "Mn 74%, O 23%"}, {"frequency_cm-1": 187, "symmetry": "B3u (∥ a)", "relative_intensity": 0, "raman_active": false, "kinetic_energy": "Mn 74%, O 22%"}, {"frequency_cm-1": 193, "symmetry": "B3u (∥ a)", "relative_intensity": 0, "raman_active": false, "kinetic_energy": "Mn 86%"}, {"frequency_cm-1": 201, "symmetry": "B3g", "relative_intensity": null, "raman_active": true, "kinetic_energy": "O 79%, B 18%", "motion": "shifts BO₃ groups"}, {"frequency_cm-1": 203, "symmetry": "Au", "relative_intensity": null, "raman_active": false, "kinetic_energy": "O 81%", "motion": "shifts BO₃ groups"}, {"frequency_cm-1": 219, "symmetry": "B1g", "relative_intensity": null, "raman_active": true, "kinetic_energy": "Mn 67%, O 32%"}, {"frequency_cm-1": 220, "symmetry": "B1u (∥ c)", "relative_intensity": 6, "raman_active": false, "kinetic_energy": "O 89%", "motion": "turns BO₃ groups"}, {"frequency_cm-1": 222, "symmetry": "B2g", "relative_intensity": null, "raman_active": true, "kinetic_energy": "O 95%", "motion": "turns BO₃ groups"}, {"frequency_cm-1": 222, "symmetry": "B2u (∥ b)", "relative_intensity": 8, "raman_active": false, "kinetic_energy": "Mn 77%, O 18%"}, {"frequency_cm-1": 225, "symmetry": "B2g", "relative_intensity": null, "raman_active": true, "kinetic_energy": "O 78%", "motion": "shifts BO₃ groups"}, {"frequency_cm-1": 231, "symmetry": "B3g", "relative_intensity": null, "raman_active": true, "kinetic_energy": "O 94%", "motion": "turns BO₃ groups"}, {"frequency_cm-1": 238, "symmetry": "B1u (∥ c)", "relative_intensity": 31, "raman_active": false, "kinetic_energy": "O 64%, Mn 24%", "motion": "stretches Mn–O"}, {"frequency_cm-1": 242, "symmetry": "Au", "relative_intensity": null, "raman_active": false, "kinetic_energy": "O 73%, Mn 25%", "motion": "stretches Mn–O"}, {"frequency_cm-1": 246, "symmetry": "B2g", "relative_intensity": null, "raman_active": true, "kinetic_energy": "O 82%, Mn 16%", "motion": "turns BO₃ groups"}, {"frequency_cm-1": 247, "symmetry": "B2u (∥ b)", "relative_intensity": 0, "raman_active": false, "kinetic_energy": "Mn 91%"}, {"frequency_cm-1": 247, "symmetry": "B3g", "relative_intensity": null, "raman_active": true, "kinetic_energy": "O 86%", "motion": "turns BO₃ groups"}, {"frequency_cm-1": 249, "symmetry": "B3u (∥ a)", "relative_intensity": 3, "raman_active": false, "kinetic_energy": "Mn 73%, O 26%"}, {"frequency_cm-1": 259, "symmetry": "B1g", "relative_intensity": null, "raman_active": true, "kinetic_energy": "Mn 75%, O 23%"}, {"frequency_cm-1": 261, "symmetry": "B2u (∥ b)", "relative_intensity": 3, "raman_active": false, "kinetic_energy": "Mn 50%, O 46%"}, {"frequency_cm-1": 262, "symmetry": "Ag", "relative_intensity": null, "raman_active": true, "kinetic_energy": "Mn 49%, O 47%"}, {"frequency_cm-1": 267, "symmetry": "Ag", "relative_intensity": null, "raman_active": true, "kinetic_energy": "O 53%, Mn 43%", "motion": "stretches Mn–O"}, {"frequency_cm-1": 267, "symmetry": "B1u (∥ c)", "relative_intensity": 3, "raman_active": false, "kinetic_energy": "O 77%, Mn 22%", "motion": "turns BO₃ groups"}, {"frequency_cm-1": 267, "symmetry": "B2u (∥ b)", "relative_intensity": 8, "raman_active": false, "kinetic_energy": "Mn 59%, O 40%"}, {"frequency_cm-1": 267, "symmetry": "Au", "relative_intensity": null, "raman_active": false, "kinetic_energy": "O 74%, Mn 24%", "motion": "turns BO₃ groups"}, {"frequency_cm-1": 275, "symmetry": "B1g", "relative_intensity": null, "raman_active": true, "kinetic_energy": "O 80%, Mn 19%", "motion": "turns BO₃ groups"}, {"frequency_cm-1": 277, "symmetry": "B3u (∥ a)", "relative_intensity": 0, "raman_active": false, "kinetic_energy": "O 69%, Mn 23%"}, {"frequency_cm-1": 282, "symmetry": "B1g", "relative_intensity": null, "raman_active": true, "kinetic_energy": "O 76%", "motion": "shifts BO₃ groups"}, {"frequency_cm-1": 284, "symmetry": "B3u (∥ a)", "relative_intensity": 37, "raman_active": false, "kinetic_energy": "O 56%, Mn 40%", "motion": "stretches Mn–O"}, {"frequency_cm-1": 286, "symmetry": "B2g", "relative_intensity": null, "raman_active": true, "kinetic_energy": "O 98%", "motion": "stretches Mn–O"}, {"frequency_cm-1": 287, "symmetry": "Ag", "relative_intensity": null, "raman_active": true, "kinetic_energy": "O 55%, Mn 38%"}, {"frequency_cm-1": 288, "symmetry": "B2u (∥ b)", "relative_intensity": 3, "raman_active": false, "kinetic_energy": "O 50%, Mn 47%"}, {"frequency_cm-1": 292, "symmetry": "B3g", "relative_intensity": null, "raman_active": true, "kinetic_energy": "O 96%", "motion": "stretches Mn–O"}, {"frequency_cm-1": 295, "symmetry": "B2u (∥ b)", "relative_intensity": 0, "raman_active": false, "kinetic_energy": "Mn 79%, O 20%"}, {"frequency_cm-1": 301, "symmetry": "Ag", "relative_intensity": null, "raman_active": true, "kinetic_energy": "O 92%", "motion": "turns BO₃ groups"}, {"frequency_cm-1": 303, "symmetry": "B2u (∥ b)", "relative_intensity": 22, "raman_active": false, "kinetic_energy": "O 66%, Mn 31%", "motion": "stretches Mn–O"}, {"frequency_cm-1": 307, "symmetry": "B1u (∥ c)", "relative_intensity": 0, "raman_active": false, "kinetic_energy": "O 91%", "motion": "stretches Mn–O"}, {"frequency_cm-1": 312, "symmetry": "B1g", "relative_intensity": null, "raman_active": true, "kinetic_energy": "O 80%", "motion": "shifts BO₃ groups"}, {"frequency_cm-1": 312, "symmetry": "B3u (∥ a)", "relative_intensity": 17, "raman_active": false, "kinetic_energy": "O 55%, Mn 43%", "motion": "stretches Mn–O"}, {"frequency_cm-1": 313, "symmetry": "Au", "relative_intensity": null, "raman_active": false, "kinetic_energy": "O 92%", "motion": "stretches Mn–O"}, {"frequency_cm-1": 331, "symmetry": "B3u (∥ a)", "relative_intensity": 0, "raman_active": false, "kinetic_energy": "Mn 55%, O 41%"}, {"frequency_cm-1": 346, "symmetry": "B1g", "relative_intensity": null, "raman_active": true, "kinetic_energy": "O 93%", "motion": "stretches Mn–O"}, {"frequency_cm-1": 356, "symmetry": "Ag", "relative_intensity": null, "raman_active": true, "kinetic_energy": "O 90%", "motion": "stretches Mn–O"}, {"frequency_cm-1": 368, "symmetry": "B2u (∥ b)", "relative_intensity": 9, "raman_active": false, "kinetic_energy": "O 85%", "motion": "stretches Mn–O"}, {"frequency_cm-1": 377, "symmetry": "B3u (∥ a)", "relative_intensity": 1, "raman_active": false, "kinetic_energy": "O 77%, Mn 23%", "motion": "stretches Mn–O"}, {"frequency_cm-1": 425, "symmetry": "B3g", "relative_intensity": null, "raman_active": true, "kinetic_energy": "O 75%, Mn 25%", "motion": "stretches Mn–O"}, {"frequency_cm-1": 425, "symmetry": "B2g", "relative_intensity": null, "raman_active": true, "kinetic_energy": "O 76%, Mn 24%", "motion": "stretches Mn–O"}, {"frequency_cm-1": 426, "symmetry": "B2u (∥ b)", "relative_intensity": 9, "raman_active": false, "kinetic_energy": "O 86%", "motion": "stretches Mn–O"}, {"frequency_cm-1": 429, "symmetry": "Au", "relative_intensity": null, "raman_active": false, "kinetic_energy": "O 76%, Mn 24%", "motion": "stretches Mn–O"}, {"frequency_cm-1": 430, "symmetry": "B1u (∥ c)", "relative_intensity": 87, "raman_active": false, "kinetic_energy": "O 76%, Mn 24%", "motion": "stretches Mn–O"}, {"frequency_cm-1": 433, "symmetry": "Ag", "relative_intensity": null, "raman_active": true, "kinetic_energy": "O 87%", "motion": "stretches Mn–O"}, {"frequency_cm-1": 439, "symmetry": "B3u (∥ a)", "relative_intensity": 13, "raman_active": false, "kinetic_energy": "O 76%, Mn 23%", "motion": "stretches Mn–O"}, {"frequency_cm-1": 460, "symmetry": "B1g", "relative_intensity": null, "raman_active": true, "kinetic_energy": "O 80%, Mn 18%", "motion": "stretches Mn–O"}, {"frequency_cm-1": 468, "symmetry": "Ag", "relative_intensity": null, "raman_active": true, "kinetic_energy": "O 90%", "motion": "stretches Mn–O"}, {"frequency_cm-1": 475, "symmetry": "B3u (∥ a)", "relative_intensity": 6, "raman_active": false, "kinetic_energy": "O 86%", "motion": "stretches Mn–O"}, {"frequency_cm-1": 481, "symmetry": "B1g", "relative_intensity": null, "raman_active": true, "kinetic_energy": "O 88%", "motion": "stretches Mn–O"}, {"frequency_cm-1": 488, "symmetry": "B2u (∥ b)", "relative_intensity": 0, "raman_active": false, "kinetic_energy": "O 83%, Mn 15%", "motion": "stretches Mn–O"}, {"frequency_cm-1": 549, "symmetry": "Ag", "relative_intensity": null, "raman_active": true, "kinetic_energy": "O 81%, Mn 17%", "motion": "stretches Mn–O"}, {"frequency_cm-1": 554, "symmetry": "B2u (∥ b)", "relative_intensity": 3, "raman_active": false, "kinetic_energy": "O 83%, Mn 16%", "motion": "stretches Mn–O"}, {"frequency_cm-1": 554, "symmetry": "B1g", "relative_intensity": null, "raman_active": true, "kinetic_energy": "O 80%, Mn 17%", "motion": "stretches Mn–O"}, {"frequency_cm-1": 557, "symmetry": "B3u (∥ a)", "relative_intensity": 7, "raman_active": false, "kinetic_energy": "O 84%, Mn 16%", "motion": "stretches Mn–O"}, {"frequency_cm-1": 604, "symmetry": "B3u (∥ a)", "relative_intensity": 0, "raman_active": false, "kinetic_energy": "O 92%", "motion": "bends BO₃ groups"}, {"frequency_cm-1": 605, "symmetry": "B2u (∥ b)", "relative_intensity": 0, "raman_active": false, "kinetic_energy": "O 90%", "motion": "bends BO₃ groups"}, {"frequency_cm-1": 605, "symmetry": "Ag", "relative_intensity": null, "raman_active": true, "kinetic_energy": "O 91%", "motion": "bends BO₃ groups"}, {"frequency_cm-1": 607, "symmetry": "B3u (∥ a)", "relative_intensity": 0, "raman_active": false, "kinetic_energy": "O 91%", "motion": "bends BO₃ groups"}, {"frequency_cm-1": 608, "symmetry": "B1g", "relative_intensity": null, "raman_active": true, "kinetic_energy": "O 91%", "motion": "bends BO₃ groups"}, {"frequency_cm-1": 611, "symmetry": "Ag", "relative_intensity": null, "raman_active": true, "kinetic_energy": "O 92%", "motion": "bends BO₃ groups"}, {"frequency_cm-1": 615, "symmetry": "B2u (∥ b)", "relative_intensity": 0, "raman_active": false, "kinetic_energy": "O 91%", "motion": "bends BO₃ groups"}, {"frequency_cm-1": 618, "symmetry": "B1g", "relative_intensity": null, "raman_active": true, "kinetic_energy": "O 93%", "motion": "bends BO₃ groups"}, {"frequency_cm-1": 688, "symmetry": "B3g", "relative_intensity": null, "raman_active": true, "kinetic_energy": "B 79%, O 21%", "motion": "bends BO₃ groups"}, {"frequency_cm-1": 688, "symmetry": "Au", "relative_intensity": null, "raman_active": false, "kinetic_energy": "B 79%, O 21%", "motion": "bends BO₃ groups"}, {"frequency_cm-1": 688, "symmetry": "B2g", "relative_intensity": null, "raman_active": true, "kinetic_energy": "B 79%, O 21%", "motion": "bends BO₃ groups"}, {"frequency_cm-1": 688, "symmetry": "B1u (∥ c)", "relative_intensity": 13, "raman_active": false, "kinetic_energy": "B 79%, O 21%", "motion": "bends BO₃ groups"}, {"frequency_cm-1": 931, "symmetry": "B1g", "relative_intensity": null, "raman_active": true, "kinetic_energy": "O 99%", "motion": "stretches B–O symmetrically"}, {"frequency_cm-1": 931, "symmetry": "B2u (∥ b)", "relative_intensity": 0, "raman_active": false, "kinetic_energy": "O 99%", "motion": "stretches B–O symmetrically"}, {"frequency_cm-1": 932, "symmetry": "Ag", "relative_intensity": null, "raman_active": true, "kinetic_energy": "O 100%", "motion": "stretches B–O symmetrically"}, {"frequency_cm-1": 934, "symmetry": "B3u (∥ a)", "relative_intensity": 0, "raman_active": false, "kinetic_energy": "O 99%", "motion": "stretches B–O symmetrically"}, {"frequency_cm-1": 1198, "symmetry": "Ag", "relative_intensity": null, "raman_active": true, "kinetic_energy": "B 77%, O 23%", "motion": "stretches B–O antisymmetrically"}, {"frequency_cm-1": 1201, "symmetry": "B3u (∥ a)", "relative_intensity": 100, "raman_active": false, "kinetic_energy": "B 77%, O 23%", "motion": "stretches B–O antisymmetrically"}, {"frequency_cm-1": 1232, "symmetry": "B2u (∥ b)", "relative_intensity": 49, "raman_active": false, "kinetic_energy": "B 76%, O 24%", "motion": "stretches B–O antisymmetrically"}, {"frequency_cm-1": 1242, "symmetry": "B2u (∥ b)", "relative_intensity": 41, "raman_active": false, "kinetic_energy": "B 74%, O 25%", "motion": "stretches B–O antisymmetrically"}, {"frequency_cm-1": 1245, "symmetry": "B1g", "relative_intensity": null, "raman_active": true, "kinetic_energy": "B 74%, O 26%", "motion": "stretches B–O antisymmetrically"}, {"frequency_cm-1": 1274, "symmetry": "B3u (∥ a)", "relative_intensity": 0, "raman_active": false, "kinetic_energy": "B 74%, O 25%", "motion": "stretches B–O antisymmetrically"}, {"frequency_cm-1": 1278, "symmetry": "Ag", "relative_intensity": null, "raman_active": true, "kinetic_energy": "B 74%, O 26%", "motion": "stretches B–O antisymmetrically"}, {"frequency_cm-1": 1296, "symmetry": "B1g", "relative_intensity": null, "raman_active": true, "kinetic_energy": "B 73%, O 26%", "motion": "stretches B–O antisymmetrically"}]}, "structure": {"cell": {"a": 9.496, "b": 12.916, "c": 3.029}, "sites": [["Mn", "2a", 0, 0, 0], ["Mn", "2d", 0, 0.5, 0.5], ["Mn", "4g", 0.2446, 0.386, 0], ["Mn", "4h", 0.0037, 0.2263, 0.5], ["B", "4g", 0.2261, 0.6386, 0], ["O", "4g", 0.1275, 0.1392, 0], ["O", "4g", 0.153, 0.7314, 0], ["O", "4g", 0.1536, 0.5465, 0], ["O", "4h", 0.1192, 0.359, 0.5], ["O", "4h", 0.121, 0.9199, 0.5]], "relaxed_in": "r²SCAN+U (U = 1.7 eV on Mn)", "starting_structure": "a measured one from the Crystallography Open Database"}, "ground_state": {"method": "r²SCAN+U", "program": "dft", "energy_above_hull_meV_per_atom": 0, "magnetic_order": "antiferromagnetic"}, "notes_on_the_results": {"notes": ["The second strongest line, at 430 cm⁻¹, is 87% as strong as the strongest, so a small error could make them change places.", "The Born charges, as means over directions and each element's atoms, are 2.66 for Mn, 2.13 for B and −2.02 for O. A line's dipole needn't follow from the mean Born charges, since their principal values run from 1.45 to 4.93 for Mn, from 0.61 to 3.13 for B and from −3.07 to −1.02 for O.", "The remaining notes are on the crystal's structure and ground state.", "Its volume ends 6% larger than in the measured structure from which it began, which is beyond the usual error.", "In its magnetic order, a distortion shifts atoms by up to 0.06 Å, which is averaged out in the structure that is given."]}, "run_times": {"this_property": ["r²SCAN+U finite-difference Γ-point phonons with their ground state (72 atoms, 48 k-points, spin-polarised): 3.1 h on 16 vCPUs (AMD EPYC).", "r²SCAN+U single point with Berry-phase polarisation, 55 runs (72 atoms, 72 k-points, spin-polarised): 2.3 to 10 min each on 16 vCPUs, summing to 4.1 h.", "HSE06 single point (72 atoms, 12 k-points, spin-polarised): 1.7 h on 16 vCPUs (AMD EPYC).", "HSE06 DFPT permittivity and Born charges with their ground state (72 atoms, 12 k-points, further k-points of its own for the field's response, spin-polarised): 73 min on 32 vCPUs (AMD EPYC).", "Together these used 182 vCPU-hours."]}}